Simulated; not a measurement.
{"formula": "Cs2CaCdAs2", "space_group": "P-4m2", "property": "band gap", "method": {"name": "HSE06, without phonons or spin–orbit coupling, but for the values that name the coupling", "program": "dft", "known_error": "In our tests on 150 semiconductors to which it gave 1 to 4 eV, HSE06 missed the measured gap by 0.3 eV on average, and was up to about 1 eV too narrow in ionic ones."}, "notes": ["In our tests on 16 gaps under 4 eV, HSE06 with the coupling was 0.2 eV narrower than measured on average, and it can be 1 eV narrower in an ionic crystal."], "structure": {"cell": {"a": 4.827, "c": 8.479}, "sites": [["Cs", "2g", 0, 0.5, 0.3628], ["Ca", "1a", 0, 0, 0], ["Cd", "1b", 0.5, 0.5, 0], ["As", "2g", 0, 0.5, 0.815]], "relaxed_in": "r²SCAN+rVV10", "starting_structure": "a calculated one from the Open Quantum Materials Database"}, "values": {"band_gap_eV": 1.45, "gap_type": "indirect", "valence_top_at": "Z", "conduction_bottom_at": "Γ", "least_direct_gap_eV": 1.55, "least_direct_gap_at": "Γ", "band_gap_with_spin_orbit_eV": 1.36}, "ground_state": {"method": "r²SCAN+rVV10", "program": "dft", "energy_above_hull_meV_per_atom": 0, "band_gap_eV": 1.16, "magnetic_order": "none"}, "notes_on_the_results": {"notes": ["The gap with spin–orbit coupling is HSE06's, less the 0.09 eV that the coupling takes from the gap in r²SCAN on this structure."]}, "run_times": {"this_property": ["HSE06 single point with band energies (6 atoms, 72 k-points, bands at 2 k-points): 21 s on 16 vCPUs (Intel Xeon).", "r²SCAN single point, 2 runs (6 atoms): 8 s (75 k-points) and 10 s (192 k-points) on 4 vCPUs.", "r²SCAN single point with band energies, 3 runs (6 atoms, 75 k-points): from 8 s (bands at 12 k-points) to 16 s (bands at 59 k-points) on 4 vCPUs, summing to 36 s.", "r²SCAN+SOC single point with band energies (6 atoms, 75 k-points, with a search for the band edges over many further k-points): 17 s on 16 vCPUs (Intel Xeon).", "Together these used 14 vCPU-minutes.", "Of these, the runs added for a study of the band edges with spin–orbit coupling (methods run: r²SCAN, r²SCAN+SOC) used 8.1 vCPU-minutes.", "A calculation may also rest on runs that weren't added for it."]}}